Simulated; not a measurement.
{"formula": "V2Pd8Ge", "space_group": "Immm", "property": "electric field gradients and quadrupole couplings", "method": {"name": "r²SCAN", "program": "our DFT code", "known_error": "In our tests on 74 crystals, none a known magnet or with a U, 83 quadrupole couplings lay typically 10% from the measured ones, but small ones can be far off, and in four salts with nearly degenerate d orbitals Fe's Mössbauer splittings were mostly 1.6 to 3 times too large."}, "notes": ["The gradients are for atoms at rest. Vzz is the tensor's principal value of largest size. A coupling is the size of eQVzz/h, for the isotope's tabulated quadrupole moment Q (Stone, IAEA, INDC(NDS)-0833, 2021). A site's number counts its element's sites in the structure's order.", "The gradients are those of the magnetic state, whose order, uneven filling of the orbitals or slight distortion can give a site a gradient or an asymmetry that the structure's symmetry forbids. Where it makes a site's atoms differ, the largest is given. An NQR line leaves out the hyperfine field of that order, which would split it.", "The remaining notes are on the crystal's structure and ground state.", "r²SCAN can give a metal moments that are too large, or that the real one lacks, and can choose the wrong order."], "caution": "Some of these results are doubtful; see the notes after them.", "structure": {"cell": {"a": 4.419, "b": 5.637, "c": 13.328}, "sites": [["V", "4i", 0, 0, 0.1911], ["Pd", "4g", 0, 0.2416, 0], ["Pd", "4j", 0.5, 0, 0.3156], ["Pd", "8l", 0, 0.2643, 0.3606], ["Ge", "2c", 0.5, 0.5, 0]], "relaxed_in": "r²SCAN", "starting_structure": "a calculated one from the Alexandria database"}, "values": {"sites": {"V": {"Vzz_1e21_V_per_m2": -1.74, "asymmetry": 0.47, "Vzz_axis": "along a", "isotope": "51V", "quadrupole_coupling_size_MHz": 2.19, "highest_NQR_line_MHz": 0.459}, "Pd1": {"Vzz_1e21_V_per_m2": -1.12, "asymmetry": 1.0, "isotope": "105Pd", "quadrupole_coupling_size_MHz": 17.9, "highest_NQR_line_MHz": 4.75}, "Pd2": {"Vzz_1e21_V_per_m2": 3.62, "asymmetry": 0.37, "isotope": "105Pd", "quadrupole_coupling_size_MHz": 57.8, "highest_NQR_line_MHz": 16.9}, "Pd3": {"Vzz_1e21_V_per_m2": 3.09, "asymmetry": 0.47, "isotope": "105Pd", "quadrupole_coupling_size_MHz": 49.4, "highest_NQR_line_MHz": 14.2}, "Ge": {"Vzz_1e21_V_per_m2": 7.59, "asymmetry": 0.61, "isotope": "73Ge", "quadrupole_coupling_size_MHz": 36.0, "highest_NQR_line_MHz": 5.81}}}, "ground_state": {"method": "r²SCAN", "program": "our DFT code", "energy_above_hull_meV_per_atom": 62, "magnetic_order": "antiferromagnetic"}, "notes_on_the_results": {"notes": ["At V, a coarser mesh of k-points changes the gradient by 6%.", "By Löwdin's projections, V's d orbitals hold 3.68 electrons, and dxy + dx²−y² − (dxz + dyz)/2 − dz² is −0.04, with z along the axis of Vzz. These counts move charge from anions to cations, so they compare only between sites with like neighbours, and to about 0.03 electron. A positive imbalance makes Vzz more positive, but uneven p orbitals, which aren't counted, often outweigh it.", "The gradient at Pd1, Pd2 and Pd3 is what is left of large parts that cancel. In our repeats of gradients over 0.3 × 10²¹ V/m² that passed our other checks, our DFT code's and VASP's sizes differed by over a quarter at 3 of 36 sites of Pd and 12 of 55 of Pt.", "At Pd1, Pd2, Pd3 and Ge, a coarser mesh of k-points may change the gradient by up to a quarter, or by 0.04 × 10²¹ V/m² where it is small.", "Where the asymmetry is near 1, Vzz's sign and axis say little."]}, "run_times": {"this_property": ["Our DFT code, r²SCAN single point with electric field gradients, 2 runs (22 atoms, spin-polarised): 6.5 min (270 k-points) and 7.7 min (576 k-points) on 16 vCPUs.", "Our DFT code, r²SCAN single point (22 atoms, 270 k-points, spin-polarised): 2.0 min on 16 vCPUs (AMD EPYC).", "Together these used 4.3 vCPU-hours."]}}